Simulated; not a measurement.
{"formula": "Sc6IrZn3", "space_group": "P2_1/m", "property": "electric field gradients and quadrupole couplings", "method": {"name": "r²SCAN", "program": "dft", "known_error": "These runs use the DFT code's usual PAW data, as the ground state did."}, "notes": ["The gradients are for atoms at rest. Vzz is the tensor's principal value of largest size. A coupling is the size of eQVzz/h, for the isotope's tabulated quadrupole moment Q (Stone, IAEA, INDC(NDS)-0833, 2021). A site's number counts its element's sites in the structure's order.", "Spin–orbit coupling is left out, which can move the gradients at and beside Ir. In our tests it moved some heavy elements' by next to nothing, and Bi's in Bi₂Se₃ by over half.", "The gradients are those of the magnetic state, whose order, uneven filling of the orbitals or slight distortion can give a site a gradient or an asymmetry that the structure's symmetry forbids. Where it makes a site's atoms differ, the largest is given. An NQR line leaves out the hyperfine field of that order, which would split it."], "caution": "Some of these results are doubtful; see the notes after them.", "structure": {"cell": {"a": 8.257, "b": 4.729, "c": 10.356, "beta": 108.25}, "sites": [["Sc", "2e", 0.0307, 0.25, 0.4103], ["Sc", "2e", 0.2635, 0.25, 0.0012], ["Sc", "2e", 0.3735, 0.25, 0.3392], ["Sc", "2e", 0.3852, 0.25, 0.6335], ["Sc", "2e", 0.6562, 0.25, 0.1777], ["Sc", "2e", 0.8329, 0.25, 0.8333], ["Ir", "2e", 0.5421, 0.25, 0.9016], ["Zn", "2e", 0.0944, 0.25, 0.7178], ["Zn", "2e", 0.7278, 0.25, 0.528], ["Zn", "2e", 0.9829, 0.25, 0.1303]], "relaxed_in": "r²SCAN", "starting_structure": "a calculated one from the Alexandria database"}, "values": {"sites": {"Sc1": {"Vzz_1e21_V_per_m2": -0.7, "asymmetry": 0.22, "isotope": "45Sc", "quadrupole_coupling_size_MHz": 3.73, "highest_NQR_line_MHz": 0.795}, "Sc2": {"Vzz_1e21_V_per_m2": 1.61, "asymmetry": 0.68, "isotope": "45Sc", "quadrupole_coupling_size_MHz": 8.59, "highest_NQR_line_MHz": 1.75}, "Sc3": {"Vzz_1e21_V_per_m2": -1.4, "asymmetry": 0.73, "isotope": "45Sc", "quadrupole_coupling_size_MHz": 7.44, "highest_NQR_line_MHz": 1.5}, "Sc4": {"Vzz_1e21_V_per_m2": -2.95, "asymmetry": 0.09, "isotope": "45Sc", "quadrupole_coupling_size_MHz": 15.7, "highest_NQR_line_MHz": 3.36}, "Sc5": {"Vzz_1e21_V_per_m2": 1.13, "asymmetry": 0.32, "isotope": "45Sc", "quadrupole_coupling_size_MHz": 6.0, "highest_NQR_line_MHz": 1.27}, "Sc6": {"Vzz_1e21_V_per_m2": -2.89, "asymmetry": 0.07, "isotope": "45Sc", "quadrupole_coupling_size_MHz": 15.4, "highest_NQR_line_MHz": 3.29}, "Ir": {"Vzz_1e21_V_per_m2": -12.0, "asymmetry": 0.38, "Vzz_axis": "along b", "isotope": "191Ir", "quadrupole_coupling_size_MHz": 237, "highest_NQR_line_MHz": 121}, "Zn1": {"Vzz_1e21_V_per_m2": 3.88, "asymmetry": 0.75, "isotope": "67Zn", "quadrupole_coupling_size_MHz": 11.4, "highest_NQR_line_MHz": 3.16}, "Zn2": {"Vzz_1e21_V_per_m2": -3.49, "asymmetry": 0.17, "isotope": "67Zn", "quadrupole_coupling_size_MHz": 10.3, "highest_NQR_line_MHz": 3.07}, "Zn3": {"Vzz_1e21_V_per_m2": -1.86, "asymmetry": 0.85, "isotope": "67Zn", "quadrupole_coupling_size_MHz": 5.48, "highest_NQR_line_MHz": 1.49}}}, "ground_state": {"method": "r²SCAN", "program": "dft", "energy_above_hull_meV_per_atom": 56, "magnetic_order": "ferromagnetic", "kind_of_order_is_decided_in_this_method": false}, "notes_on_the_results": {"notes": ["By Löwdin's projections in the DFT code, Ir's d orbitals hold 8.11 electrons, and dxy + dx²−y² − (dxz + dyz)/2 − dz² is −0.01, with z along the axis of Vzz. These counts move charge from anions to cations, so they compare only between sites with like neighbours, and to about 0.03 electron. A positive imbalance makes Vzz more positive, but uneven p orbitals, which aren't counted, often outweigh it.", "The gradient at Ir is less sure than the known error says.", "At Sc1, Sc2, Sc3, Sc4, Sc5, Sc6, Zn1, Zn2 and Zn3, a coarser mesh of k-points may change the gradient by up to a quarter, or by 0.04 × 10²¹ V/m² where it is small.", "Where the asymmetry is near 1, Vzz's sign and axis say little.", "The remaining notes are on the crystal's structure and ground state.", "The magnetic order is undecided, since the lowest states are too close to rank with confidence. DFT often gives a metal weak moments that the real one lacks, so this one's may not be real."]}, "run_times": {"this_property": ["r²SCAN single point with electric field gradients (20 atoms, 480 k-points, spin-polarised): 7.7 min on 16 vCPUs (Intel Xeon).", "r²SCAN single point with electric field gradients on a coarser k-mesh as a check (20 atoms, 240 k-points, spin-polarised): 4.3 min on 16 vCPUs (Intel Xeon).", "r²SCAN single point (20 atoms, 240 k-points, spin-polarised): 2.4 min on 16 vCPUs (Intel Xeon).", "Together these used 3.9 vCPU-hours."]}}